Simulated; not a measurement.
{"film": "amorphous In–Ga–Zn oxide (In:Ga:Zn = 2:1:1)", "defect": "an oxygen vacancy", "method": "Plane-wave PAW DFT in VASP 6.6.1, with the potentials In_d, Ga_d_GW, Zn, O and H, at 450 eV, in a periodic amorphous cell of about 72 metal atoms, made self-consistent at the one k-point (¼, ¼, ¼). Each run begins with a rough one in PBEsol, which in a charged cell gives a BRMIX warning, as it starts from neutral atoms. Every run is a single point at a structure that r²SCAN relaxed in our DFT code, in a cell that a learned potential had quenched. A defect's structure is a minimum from a search about one site. It needn't be the lowest there, nor its charge the stable one. The cell has one defect for about 100 O, and a uniform background cancels any charge. Its O are matched to the perfect film's by the least movement, which also names any vacant site, and a distance from the defect is from the nearest of that site and its H. r²SCAN and LAK are meta-GGAs, and HSE06 is a screened hybrid. A quadrupole coupling, as NMR sees it, is C_Q = eQV_zz/h, where V_zz is the largest principal value in size of the electric field gradient at the nucleus, with the atoms at rest and no spin. η is that tensor's asymmetry, from 0 to 1, and near 1 the sign of C_Q means little. Q is 2.85783 for ²H, −25.58 for ¹⁷O, 772 for ¹¹⁵In, 107 for ⁷¹Ga and 122 for ⁶⁷Zn, in mb (Pyykkö, Mol. Phys. 116, 1328, 2018), the last good to 8%. The cores are frozen, so their polarisation is left out. The atoms described are any H, any hydroxyl's O, the nearest metal to any H on metal and, where electrons are trapped, the nearby metal or pair of metals whose spheres gain most s electrons in r²SCAN. Beside an H, those must also match the metals that hold the electrons in our DFT code. If that leaves no O or no metal, the most changed one is added, which is that within 4 Å whose 1s level the defect moves most, up or down. In, Ga and Zn count as bonded to O within 2.65, 2.35 and 2.5 Å, and to H within 2.45, 2.2 and 2.25, and H to O within 1.3.", "film's_making": "The film is modelled by 8 cubic, periodic and stoichiometric cells of 171 atoms, with no surface and no hydrogen of their own. A learned potential cooled each from a melt, at 10 K/ps from 1,900 to 700 K, at no pressure. r²SCAN relaxed the cells to zero pressure, though a cube keeps a shear stress of about 1 GPa, and aged them: it put a vacancy (neutral, and +2) or a proton at each O, or a hydride beside each metal atom, relaxed, undid that and relaxed again, and kept any form that was over 0.04 eV lower with no O–O or metal–metal bond. A wider search can still find lower ones. A sputtered or ALD film isn't made so, and its structure may differ.", "known_errors": "Against PySCF's r²SCAN with all electrons in 11 small molecules, the gradients at In, Ga and Zn were on average 10 to 12% too small with the usual potentials, and 2 to 4% with semicore ones, which free the next s and p shells. With either they were about 4% too small at O, and 3% too large at H. In four cells of amorphous InGaZnO₄, semicore potentials raised In's by 10%, Ga's by 9% and Zn's by 4%. No value here is corrected for that. In five defects' cells with the usual potentials, a cutoff of 600 eV or four k-points moved an element's in r²SCAN by under 1% on average. No larger cell was tried, and no second code has repeated a film.", "lab_check": "Against seven measured couplings of Zn, Ga and O in crystalline oxides and hydroxides, r²SCAN's median miss was 20%, which misses our bar of 15%, LAK's 20% and HSE06's 18%. r²SCAN's were 20 to 26% too small at three Ga, 43% at the one Zn, and up to 17% too large at three O. With semicore potentials, which we tried afterwards, its median miss was 18%. We found none at In or H, or in a film.", "series": "Quadrupole couplings: oxygen vacancies in amorphous In–Ga–Zn oxide (In:Ga:Zn = 2:1:1)", "cell": {"name": "cell 5, site 146", "atoms_with_no_defect": "In36 Ga18 Zn18 O99", "side_Å": 13.19, "film's_density_g/cm³": 6.1}, "charge": "+2", "metals_about_the_vacant_site_in_the_perfect_film": "InGaZn", "atoms_within_4_Å_of_the_defect_or_described_below,_by_their_numbers_in_this_cell,_xyz_in_Å": "the vacant site: 0.00 0.00 0.00; Ga 42: -0.70 -1.73 0.90; Zn 54: 2.02 0.25 0.50; O 98: 1.26 -1.71 0.60; In 11: -0.79 1.95 -0.86; O 161: 1.42 1.92 -0.26; O 135: -2.35 -0.91 0.66; O 104: -0.77 2.64 1.06; O 75: -2.34 0.93 -1.94; O 153: -0.46 -1.78 2.68; O 147: -0.90 -3.12 -0.31; O 113: 0.28 2.14 -2.70; O 152: 2.67 0.37 2.41; O 119: 2.24 -0.56 -2.80; O 164: 3.67 -0.42 -0.22; In 32: 1.05 -3.46 -0.86; In 29: -3.56 -0.56 -1.07; In 14: 0.94 -0.64 3.74", "nuclei": [{"nucleus": "¹⁷O of atom 98", "is": "the most changed O within 4 Å", "neighbours_(and_how_many_O_each_metal_has)": "Ga at 1.97 Å (4 O), Ga at 1.99 Å (4 O), Zn at 2.11 Å (4 O), In at 2.30 Å (6 O)", "from_the_defect_Å": 2.21, "in_the_perfect_film": "Ga at 1.82 Å (4 O), In at 2.13 Å (5 O), Zn at 2.21 Å (5 O), In at 2.45 Å (6 O)", "moved_from_there_Å": 0.69, "in_the_perfect_film_in_r²SCAN": {"C_Q_MHz": 2.87, "η": 0.95}, "C_Q_MHz": {"r²SCAN": -4.06, "LAK": -4.03, "HSE06": -4.1}, "η": {"r²SCAN": 0.71, "LAK": 0.66, "HSE06": 0.72}}, {"nucleus": "⁷¹Ga of atom 42", "is": "the most changed metal within 4 Å", "neighbours": "O at 1.79, 1.85, 1.86 and 1.99 Å; nearest metal Zn at 2.88 Å", "from_the_defect_Å": 2.07, "in_the_perfect_film": "O at 1.79, 1.83, 1.85 and 1.89 Å; nearest metal Zn at 3.06 Å", "moved_from_there_Å": 0.43, "in_the_perfect_film_in_r²SCAN": {"C_Q_MHz": 13.6, "η": 0.97}, "C_Q_MHz": {"r²SCAN": 38.3, "LAK": 38.3, "HSE06": 39.5}, "η": {"r²SCAN": 0.42, "LAK": 0.42, "HSE06": 0.42}}], "other_atoms_within_4_Å": {"columns": "the atom (and its neighbours), its distance from the defect in Å, C_Q in MHz in the perfect film in r²SCAN, the same here in r²SCAN, LAK and HSE06, and η here in r²SCAN", "rows": ["Zn 54 (4 O, was 5 O) 2.10 -25.9 -17.2 -17.4 -18.0 0.92", "In 11 (5 O, was 6 O) 2.28 179 334 328 352 0.78", "O 161 (In2GaZn) 2.41 3.19 -3.45 -3.37 -3.48 0.12", "O 135 (In2GaZn) 2.60 -1.76 3.75 3.63 3.82 0.86", "O 104 (In3) 2.95 4.42 5.33 4.87 5.66 0.30", "O 75 (In2Ga) 3.18 5.10 5.69 5.28 5.87 0.32", "O 153 (InGaZn) 3.25 5.31 5.66 5.31 5.85 0.39", "O 147 (InGa2) 3.27 4.85 4.15 3.73 4.42 0.68", "O 113 (In2GaZn) 3.46 1.90 1.65 1.41 1.79 0.46", "O 152 (In3Zn) 3.62 3.02 3.10 2.93 3.23 0.65", "O 119 (InGaZn) 3.63 4.40 4.06 3.73 4.23 0.45", "O 164 (In3Zn, was In2Zn) 3.70 4.52 4.92 4.65 5.11 0.30", "In 32 (6 O, was 5 O) 3.72 294 -234 -233 -245 0.82", "In 29 (6 O) 3.76 -100 87 86 92 0.98", "In 14 (5 O) 3.91 -215 -273 -271 -288 0.31"]}, "run_times": ["r²SCAN ground state, with core levels and field gradients, in VASP, 2 runs (170 to 171 atoms): 479 to 950 s each on 16 vCPUs (AMD EPYC).", "LAK ground state, with core levels and field gradients, in VASP (170 atoms): 980 s on 16 vCPUs (AMD EPYC).", "HSE06 ground state, with core levels and field gradients, in VASP (170 atoms): 3,148 s on 16 vCPUs (AMD EPYC)."]}